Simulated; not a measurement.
{"formula": "BaCu4As2", "space_group": "R-3m", "property": "Seebeck coefficient against doping and temperature", "of": {"carriers": "electrons"}, "method": {"name": "Boltzmann equation at a constant relaxation time, on HSE06's bands with spin–orbit coupling, as our own script fitted them to its levels and r²SCAN's", "program": "The DFT code and BoltzTraP2 26.3.1", "known_error": "In our tests on five undoped semimetals at 300 K, it had the wrong sign in two, and missed the measured coefficients by 8 to 79 μV/K, while it gave another, Fe₂VAl, a false gap of about 1 eV. In later tests with the DFT code on ScAs and WSi₂, whose bands overlap by over 1 eV, it had the right signs, and missed their small coefficients by up to 7 μV/K. Our only test on a doped crystal whose bands overlap by over 0.1 eV in r²SCAN was Cu₃SbSe₄, which is really a semiconductor, and there it missed measured coefficients by up to 370 μV/K."}, "notes": ["Each mass is that of one parabolic band with as many electrons and the same conductivity or Seebeck coefficient. Those are of the electrons alone, and count the undoped crystal's own among them.", "The values without an axis are for grains of all orientations side by side.", "While one sign of carrier conducts, the coefficient depends on how the relaxation time changes with energy, and not on its length. The second set of values has scattering in proportion to the density of states, which in doped crystals missed measurements by more, nearly always falling short, and sometimes had the wrong sign. Among undoped semimetals it had the measured sign in CoSi, NbP, NbAs, TaAs and ScAs, but on r²SCAN's bands not in Fe₂VAl.", "Doping only moves the Fermi level in the static crystal's bands, which is crude at 10²¹ per cm³. Phonon drag and polarons are left out, and whether the crystal can be so doped or so heated isn't calculated.", "The remaining notes are on the crystal's structure and ground state.", "A real form can lie above another if it is made at high pressure or temperature. DFT can also misrank two forms, as r²SCAN puts rutile above anatase, and hcp Co above bcc."], "caution": "Some of these results are doubtful; see the notes after them.", "values": {"seebeck_coefficient_microvolt_per_K": null}, "structure": {"cell": {"a": 4.189, "c": 24.705}, "sites": [["Ba", "3a", 0, 0, 0], ["Cu", "6c", 0, 0, 0.1445], ["Cu", "6c", 0, 0, 0.4442], ["As", "6c", 0, 0, 0.2428]], "relaxed_in": "r²SCAN", "starting_structure": "a measured one from the Crystallography Open Database"}, "ground_state": {"method": "r²SCAN", "program": "dft", "energy_above_hull_meV_per_atom": 47, "magnetic_order": "none"}, "notes_on_the_results": {"notes": ["The fit to HSE06's levels misses by more than our check allows. So the figures are only a guide, and aren't counted as this crystal's values.", "The bands are r²SCAN's, corrected by a fit to HSE06's own levels at 62 k-points. Near the edges the fit misses a point that is left out of it by about 32 meV, on average.", "The bands have an overlap of 0.86 eV, against an overlap of 0.96 eV in r²SCAN with spin–orbit coupling. A narrow gap or an overlap can change much with the method, and these results with it. HSE06 was made self-consistent on a thin k-mesh, which can widen a narrow gap by about 0.05 eV.", "Within 0.3 eV of their bottom, the conduction bands have minima at the zone-boundary point k = (0, 0.5, 1) (3 valleys). Here k is in the reciprocal axes of the conventional cell. Near the valence band's top the fit misses one of HSE06's own levels by 83 meV. Valleys with a barrier of under 15 meV between them count as one.", "BoltzTraP2 interpolated the bands from 789 k-points that symmetry leaves distinct, and misses further points in and around the overlap by about 4 meV.", "If the real crystal has a gap, even HSE06 may leave it too narrow or closed, since the structure was relaxed without one, which can move the bonds that set it.", "The undoped crystal's own electrons and holes change the coefficient by 10 μV/K or more up to 10²¹ per cm³ at 300 K, up to 10²¹ at 600 K and up to 10²¹ at 900 K, and the second set's often at heavier doping and lower temperature too. Those values hang on the overlap, and on giving electrons and holes the same relaxation time.", "The undoped values hang on the overlap, and the coefficient above all on the assumption that electrons and holes have the same relaxation time. At 300 and 600 K the two sets disagree even in its sign, so the bands alone don't settle it.", "The highest power factor is sought among the dopings of 10¹⁷ to 10²¹ per cm³ that give the coefficient the carriers' own sign, and leave the Fermi level within 0.5 eV of the overlap. At 300, 600 and 900 K it is still rising at one of those limits. At 300, 600 and 900 K its coefficient is under 100 μV/K in size, so the carriers' own conduction of heat would leave a poor thermoelectric.", "The remaining notes are on the crystal's structure and ground state.", "Another structure of this formula, one from Alexandria in space group Cmmm, lies 29 meV per atom below the crystal."]}, "run_times": {"this_property": ["r²SCAN+SOC single point with band energies, 12 runs (7 atoms, 400 k-points): from 12 s (bands at 8 k-points) to 30 s (bands at 125 k-points) on 16 vCPUs (AMD EPYC), summing to 4.5 min.", "Gaussian-process model of a hybrid's correction to the bands, 5 runs: 2 s each on 4 vCPUs (Intel Xeon), summing to 10 s.", "HSE06+SOC single point with band energies, 4 runs (7 atoms, 32 k-points, light settings): from 78 s to 94 s (both of those: bands at 12 k-points) on 16 vCPUs (AMD EPYC), summing to 5.8 min.", "BoltzTraP2, band interpolation and Boltzmann transport (7 atoms, 8 bands, 789 irreducible k-points): 33 s on 4 vCPUs (Intel Xeon).", "BoltzTraP2, band interpolation and search for valleys (7 atoms, 8 bands, 789 irreducible k-points): 31 s on 4 vCPUs (Intel Xeon).", "Together these used 2.8 vCPU-hours."]}}